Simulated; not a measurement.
{"material": "amorphous SiO₂/largely crystalline HfO₂ with an oxide layer of 75% Pa and 25% In", "family": "dipole layers between amorphous silica and largely crystalline hafnia", "design": {"dopant": "In", "codopant": "Pa", "share": 75}, "added_cations_1e14_per_cm2": {"In": 1.81, "Pa": 5.44}, "method": "Learned potentials made this structure. NEP89 quenched the two films, and PET-MAD relaxed them, and then, with every mass set to 25 u, melted the middle of the stack at 5000 K, held it at 3200 K for 4.5 ps, cooled it to 1400 K in 9 ps and then to 100 K, and relaxed it. r²SCAN at 500 eV (PAW, Γ point, dipole correction) then relaxed it for up to 12 steps, towards 0.12 eV/Å. Atoms tagged 0 stayed where the potentials put them, and those tagged 2 moved as one body. The undoped stacks' and crystalline oxides' values were calculated beforehand in the DFT code, with the same PAW files. A threshold shift is the vacuum step of a blank, which is the same stack with a layer of HfO₂, less this stack's.", "check_against_measurements": "This method missed its check: for six elements, differences between mean shifts were 0.32 V off, where 0.25 was allowed and predicting no change gives 0.44. That supports a large change's direction, and not its size. The other quantities are unchecked. No measured shift was compared for In. No measured shift was compared for Pa.", "limits": "There is no silicon channel, gate metal or fixed charge, and the layer was put at the interface by hand. The potentials have no explicit long-range electrostatics. PET-MAD's energies favour large dipoles more than r²SCAN's do, so it probably exaggerates differences between layers. The slab's free faces can set its gap. The melt's height is fixed by an assumed volume for each oxide, which the added thickness mostly repeats.", "note": "This is one small glass. Its step scatters from glass to glass by 0.6 to 1.2 V, depending on the layer, so only the mean of many is a prediction. A state's shares are as the DFT code divides it among the atoms, and another division would give other shares.", "zero_of_the_shifts": "The blank only adds HfO₂ to HfO₂, which should shift nothing, yet its vacuum step lies 0.26 ± 0.05 V from that of the stack with no layer, for an unknown cause. So the zero of these shifts is unsure by about that much, and those from the blank were mostly more negative than the measured ones. This layer's mean shift is negative from the blank and positive from the stack with no layer, so the calculation doesn't show which way it moves a threshold.", "threshold_shift_of_all_cells_V": {"mean": -0.176, "standard_error": 0.06, "cells": 127, "mean_from_the_stack_with_no_layer": 0.085}, "r2SCAN": {"vacuum_step_hafnia_less_silica_eV": -1.886, "slab_gap_eV": 3.206, "highest_filled_state_shares": {"Si": 0.0, "O": 0.77, "Hf": 0.01, "Pa": 0.22, "In": 0.0}, "lowest_empty_state_shares": {"Si": 0.0, "O": 0.14, "Hf": 0.02, "Pa": 0.85, "In": 0.0}, "threshold_shift_V": -0.419, "largest_force_left_eV_per_angstrom": 0.395, "dopants": {"In": {"effective_coordination_number": 4.74, "oxygen_bond_angstrom": 2.122, "share_of_its_oxygens_on_Si": 0.4, "share_of_its_oxygens_on_Hf": 0.3}, "Pa": {"effective_coordination_number": 5.16, "oxygen_bond_angstrom": 2.152, "share_of_its_oxygens_on_Si": 0.15, "share_of_its_oxygens_on_Hf": 0.59}}, "Si_O_Si_bridges": 44, "oxygens_on_one_Si": 8, "O_O_bonds": 0}, "structure_from_the_learned_potentials": {"cell_angstrom": [10.5, 10.5, 30.0], "elements": "Si O Si Si Si O O Si O O Si O O O O O Si O Si O O O O Si O Si Si O O O O Si O O O Si Si Si O O O Si Si Si Si O Si O O O O O O Si O O Si O O O O O O O O O Si O O Si O O Hf Hf O O O O Hf O Hf O O O O O O O Hf O O O O Hf Hf O O O Hf Hf O O Hf Hf O O O Hf O O O O O O O Hf Hf O Hf O O O O O O O O Hf O Hf O Hf Hf O O Hf O Hf O Hf O Hf Hf O O O O O O O O O O Pa O Pa Pa O O O In Pa In Pa O O Pa O O O", "tags": "00010100000110000111010101100011010000111011011010101100001101001110101121222121112211121121222212212221221122112221221111221112121121122122111111111111111111111111111111", "positions_angstrom": [[4.517, 4.554, 6.361], [3.075, 4.313, 7.054], [4.161, 9.939, 6.378], [5.271, 4.459, 13.535], [8.043, 7.101, 6.444], [0.13, 9.95, 13.767], [4.951, 3.144, 5.705], [3.866, 0.668, 8.859], [1.1, 3.578, 8.721], [8.564, 9.489, 8.81], [5.426, 1.963, 6.722], [7.002, 9.818, 11.036], [6.534, 1.209, 12.729], [9.339, 2.092, 8.449], [1.422, 2.11, 6.614], [8.844, 5.83, 5.847], [1.598, 0.598, 7.194], [3.887, 6.52, 11.973], [2.942, 3.548, 11.972], [8.587, 7.748, 10.958], [9.036, 8.365, 6.506], [4.162, 0.56, 10.391], [6.899, 2.22, 7.287], [6.636, 1.813, 14.201], [2.257, 0.732, 8.673], [4.774, 5.496, 11.075], [8.473, 9.311, 10.462], [7.51, 6.721, 7.941], [4.508, 1.939, 8.076], [8.569, 0.456, 6.552], [5.658, 8.312, 19.075], [9.452, 7.15, 12.221], [5.689, 4.797, 7.468], [3.671, 4.058, 13.388], [2.621, 10.382, 6.159], [6.006, 6.187, 8.24], [9.541, 4.578, 6.563], [8.461, 1.982, 7.068], [1.928, 10.068, 11.764], [5.58, 6.058, 9.795], [9.75, 10.075, 11.18], [9.264, 9.726, 7.342], [3.303, 0.41, 11.763], [9.378, 3.07, 14.595], [1.624, 3.633, 7.168], [1.497, 4.261, 12.002], [6.161, 10.127, 12.423], [5.227, 0.574, 5.907], [5.245, 5.761, 14.489], [0.638, 4.596, 6.304], [2.899, 1.955, 12.084], [5.017, 7.252, 7.519], [6.534, 9.172, 13.639], [0.436, 9.574, 12.238], [9.304, 4.631, 8.196], [4.519, 5.859, 5.37], [5.155, 7.275, 5.893], [0.322, 10.137, 7.387], [10.285, 2.256, 15.647], [0.402, 7.926, 12.127], [6.736, 7.377, 5.509], [5.812, 0.976, 15.306], [4.384, 8.617, 5.472], [4.37, 9.854, 8.018], [9.99, 3.086, 13.122], [9.816, 3.443, 10.641], [10.381, 4.134, 11.975], [8.979, 3.137, 6.046], [8.742, 7.362, 13.666], [10.008, 3.449, 9.081], [5.896, 4.836, 12.096], [9.7, 5.571, 12.033], [3.854, 2.967, 23.11], [2.09, 6.8, 20.513], [9.097, 1.556, 22.624], [3.856, 1.595, 24.584], [2.107, 4.085, 22.808], [4.418, 10.184, 17.074], [0.355, 2.97, 23.105], [7.354, 7.918, 20.973], [5.624, 1.628, 20.564], [2.34, 8.256, 18.997], [5.603, 1.556, 22.624], [3.852, 6.855, 24.555], [7.417, 0.191, 20.924], [1.738, 5.692, 18.768], [3.944, 0.228, 20.629], [2.109, 9.342, 22.796], [5.502, 6.694, 20.365], [7.073, 4.888, 17.101], [7.355, 4.415, 24.628], [7.415, 2.751, 20.839], [3.851, 4.413, 24.63], [0.358, 8.225, 23.076], [5.603, 5.563, 24.194], [9.103, 4.082, 22.813], [9.179, 6.927, 16.358], [3.86, 9.651, 24.614], [9.107, 0.3, 24.202], [5.43, 1.535, 17.264], [5.602, 4.083, 22.818], [0.357, 4.415, 24.623], [7.357, 8.222, 23.08], [8.907, 1.085, 16.782], [0.354, 6.855, 24.548], [5.6, 6.81, 22.602], [2.377, 0.396, 18.657], [9.079, 6.605, 20.415], [5.612, 9.34, 22.799], [2.107, 6.815, 22.598], [5.065, 5.933, 18.409], [9.007, 8.116, 19.015], [7.352, 1.597, 24.585], [0.359, 9.652, 24.614], [0.356, 1.596, 24.575], [9.096, 1.402, 20.496], [3.859, 8.222, 23.078], [7.352, 6.855, 24.556], [7.562, 3.971, 18.772], [3.866, 7.977, 20.95], [2.514, 1.165, 15.044], [9.293, 2.752, 18.92], [9.099, 6.811, 22.598], [7.361, 9.652, 24.619], [7.198, 5.48, 20.184], [0.373, 2.702, 20.971], [3.871, 2.689, 21.019], [2.106, 5.563, 24.186], [0.387, 0.243, 20.408], [7.352, 2.969, 23.111], [0.362, 7.992, 20.846], [7.37, 9.34, 19.47], [9.104, 5.563, 24.189], [0.706, 8.271, 16.878], [0.301, 0.399, 17.199], [5.61, 0.301, 24.203], [2.11, 1.558, 22.622], [0.361, 4.077, 19.375], [9.107, 9.34, 22.797], [2.11, 0.301, 24.2], [5.53, 3.046, 18.952], [2.241, 1.463, 20.486], [3.973, 9.502, 19.037], [3.752, 5.46, 20.469], [0.327, 5.47, 20.836], [7.317, 2.208, 17.318], [6.129, 3.343, 14.27], [0.765, 4.002, 17.154], [2.818, 5.724, 16.195], [5.863, 0.398, 18.929], [4.489, 10.159, 12.577], [0.991, 6.566, 14.54], [8.376, 9.916, 16.056], [7.422, 6.139, 15.481], [8.784, 0.199, 18.748], [0.43, 9.357, 18.738], [3.066, 6.58, 14.091], [6.406, 7.705, 16.144], [8.955, 4.545, 15.015], [3.597, 8.334, 14.734], [9.71, 8.684, 15.089], [1.88, 1.836, 16.622], [5.344, 9.299, 15.337], [3.708, 4.533, 18.431], [8.173, 1.936, 14.69], [3.919, 2.836, 16.881], [0.684, 6.052, 16.626], [9.306, 5.3, 18.786], [3.804, 4.19, 10.751], [2.131, 2.952, 19.022]]}, "structure_after_r2SCAN": {"cell_angstrom": [10.5, 10.5, 30.0], "elements": "Si O Si Si Si O O Si O O Si O O O O O Si O Si O O O O Si O Si Si O O O O Si O O O Si Si Si O O O Si Si Si Si O Si O O O O O O Si O O Si O O O O O O O O O Si O O Si O O Hf Hf O O O O Hf O Hf O O O O O O O Hf O O O O Hf Hf O O O Hf Hf O O Hf Hf O O O Hf O O O O O O O Hf Hf O Hf O O O O O O O O Hf O Hf O Hf Hf O O Hf O Hf O Hf O Hf Hf O O O O O O O O O O Pa O Pa Pa O O O In Pa In Pa O O Pa O O O", "tags": "00010100000110000111010101100011010000111011011010101100001101001110101121222121112211121121222212212221221122112221221111221112121121122122111111111111111111111111111111", "positions_angstrom": [[4.517, 4.554, 6.361], [3.075, 4.313, 7.054], [4.161, 9.939, 6.378], [5.612, 4.638, 13.633], [8.043, 7.101, 6.444], [0.313, 10.211, 13.592], [4.951, 3.144, 5.705], [3.866, 0.668, 8.859], [1.1, 3.578, 8.721], [8.564, 9.489, 8.81], [5.426, 1.963, 6.722], [7.31, 9.955, 11.166], [6.846, 1.409, 12.858], [9.339, 2.092, 8.449], [1.422, 2.11, 6.614], [8.844, 5.83, 5.847], [1.598, 0.598, 7.194], [4.201, 6.653, 12.056], [3.277, 3.639, 12.072], [8.845, 7.834, 10.984], [9.036, 8.365, 6.506], [4.294, 0.65, 10.363], [6.899, 2.22, 7.287], [7.069, 2.015, 14.321], [2.257, 0.732, 8.673], [5.054, 5.589, 11.162], [8.685, 9.388, 10.46], [7.51, 6.721, 7.941], [4.508, 1.939, 8.076], [8.569, 0.456, 6.552], [6.532, 8.698, 19.364], [9.768, 7.25, 12.201], [5.689, 4.797, 7.468], [3.997, 4.255, 13.459], [2.621, 10.382, 6.159], [6.006, 6.187, 8.24], [9.541, 4.578, 6.563], [8.461, 1.982, 7.068], [2.23, 10.193, 11.772], [5.732, 6.133, 9.82], [10.053, 10.146, 10.994], [9.264, 9.726, 7.342], [3.619, 0.52, 11.817], [9.802, 3.241, 14.614], [1.624, 3.633, 7.168], [1.809, 4.284, 11.893], [6.51, 10.317, 12.557], [5.227, 0.574, 5.907], [5.633, 5.958, 14.565], [0.638, 4.596, 6.304], [3.285, 2.05, 12.259], [5.017, 7.252, 7.519], [6.956, 9.443, 13.813], [0.695, 9.732, 12.118], [9.304, 4.631, 8.196], [4.519, 5.859, 5.37], [5.155, 7.275, 5.893], [0.322, 10.137, 7.387], [10.808, 2.684, 15.751], [0.684, 8.076, 12.11], [6.736, 7.377, 5.509], [6.301, 1.226, 15.504], [4.384, 8.617, 5.472], [4.37, 9.854, 8.018], [10.414, 3.211, 13.145], [9.926, 3.512, 10.667], [10.689, 4.204, 11.915], [8.979, 3.137, 6.046], [9.1, 7.459, 13.679], [10.008, 3.449, 9.081], [6.217, 4.987, 12.171], [10.087, 5.681, 12.025], [4.719, 3.588, 23.431], [2.952, 7.302, 20.807], [9.962, 2.178, 22.945], [4.721, 2.216, 24.905], [2.971, 4.706, 23.128], [5.227, 10.416, 17.431], [1.22, 3.592, 23.426], [8.208, 8.546, 21.304], [6.531, 2.047, 20.894], [3.162, 8.697, 19.323], [6.467, 2.178, 22.945], [4.716, 7.476, 24.876], [8.239, 0.767, 21.201], [2.798, 5.984, 19.128], [4.771, 0.811, 21.002], [2.974, 9.963, 23.117], [6.446, 7.237, 20.776], [8.01, 5.208, 17.324], [8.219, 5.037, 24.949], [8.209, 3.323, 21.268], [4.716, 5.034, 24.951], [1.222, 8.846, 23.397], [6.467, 6.184, 24.514], [9.968, 4.703, 23.134], [9.791, 7.142, 16.298], [4.725, 10.272, 24.935], [9.972, 0.922, 24.522], [6.138, 1.821, 17.497], [6.467, 4.704, 23.139], [1.221, 5.036, 24.944], [8.222, 8.843, 23.401], [9.652, 1.343, 16.934], [1.218, 7.476, 24.869], [6.465, 7.431, 22.923], [3.159, 0.758, 19.074], [10.009, 7.242, 20.754], [6.476, 9.961, 23.12], [2.971, 7.436, 22.918], [6.275, 5.941, 19.135], [9.855, 8.723, 19.356], [8.216, 2.218, 24.906], [1.223, 10.274, 24.935], [1.221, 2.217, 24.896], [9.891, 2.026, 20.809], [4.723, 8.844, 23.398], [8.216, 7.476, 24.877], [8.262, 4.709, 19.181], [4.765, 8.582, 21.252], [3.267, 1.767, 15.47], [9.942, 3.447, 19.345], [9.963, 7.433, 22.919], [8.226, 10.273, 24.94], [8.258, 6.094, 20.697], [1.174, 3.302, 21.306], [4.702, 3.341, 21.188], [2.971, 6.184, 24.507], [1.176, 0.844, 20.765], [8.216, 3.59, 23.432], [1.25, 8.593, 21.146], [8.195, 9.874, 19.742], [9.969, 6.184, 24.51], [1.378, 8.569, 17.427], [1.128, 0.991, 17.506], [6.474, 0.922, 24.524], [2.975, 2.18, 22.943], [1.144, 4.632, 19.692], [9.971, 9.961, 23.118], [2.974, 0.922, 24.521], [6.542, 3.371, 19.283], [2.991, 1.909, 20.819], [4.801, 9.927, 19.46], [4.651, 6.063, 20.987], [1.217, 6.059, 21.143], [8.005, 2.326, 17.365], [6.518, 3.547, 14.377], [1.337, 4.429, 17.498], [3.097, 5.931, 16.025], [6.621, 0.78, 19.25], [4.845, 10.287, 12.586], [1.487, 7.39, 14.81], [9.224, 10.121, 16.288], [7.928, 6.292, 15.538], [9.626, 0.754, 19.033], [1.268, 9.931, 19.072], [3.494, 6.92, 14.171], [7.022, 7.869, 16.258], [9.229, 4.711, 14.877], [4.225, 8.537, 14.948], [10.163, 8.855, 14.953], [2.497, 2.608, 16.899], [5.921, 9.538, 15.624], [4.661, 4.67, 19.318], [8.644, 2.086, 14.722], [4.67, 3.248, 17.492], [1.251, 6.561, 16.905], [10.254, 6.028, 19.033], [4.147, 4.252, 10.85], [2.794, 3.327, 19.337]]}, "run_times": ["melt and quench of 2 cells with the learned potential PET-MAD, 64 runs (170 atoms): 4,447 to 6,312 s each on 4 vCPUs (AMD EPYC).", "r²SCAN relaxation, 128 runs (170 atoms): 335 to 3,341 s each on 16 vCPUs (AMD EPYC, Intel Xeon).", "HSE06 single point, 4 runs (170 atoms): 583 to 734 s each on 16 vCPUs (AMD EPYC)."]}